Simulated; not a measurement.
{"material": "amorphous Al₅₅B₄₅ oxynitride with 21% N", "family": "silicate glasses and oxynitrides", "design": {"base": "B", "second": "Al", "second_percent": 55, "third": null, "third_percent": 0, "fourth": null, "fourth_percent": 0, "nitrogen": 21}, "nominal_atomic_percent": {"Al": 23.33, "B": 19.09, "N": 12.09, "O": 45.49}, "method": "One cell of this glass, which learned potentials quenched from the melt and DFT then relaxed. One cell's values scatter about the glass's. Springs kept the hot anions from pairing. So fast a quench leaves more disorder than a real glass has, and the composition may really crystallise or unmix. VASP then calculated the cells in r²SCAN+rVV10 at one k-point, without spin. A cell counts as relaxed if no force is over 0.15 eV/Å. A learned potential proposes how the ions follow a strain or a field, and directions in which it slides are pinned. That can leave one cell's modulus a fifth too high. The moduli are Voigt's averages, an upper bound. Neighbours are counted within 1.32 times the cation's usual distance to its three nearest anions, and their means are over the cations. The mean bond length averages each kind of bond's median. The formation energy is from the elements' crystals and molecules, whose runs had their own cutoff and k-meshes, with no correction. The electrons' responses are plain r²SCAN's. The spectrum is of independent electrons on a finer mesh, with the empty bands raised by HSE06's shift. Tauc's line is fitted where α is 30,000 to 200,000 per cm, and no gap is given where it ends well below the cells' lowest transitions. The index is at 633 nm, from ε∞ in a finite field, with that spectrum's dispersion.", "check_against_measurements": {"summary": "Against measurements on dense films and bulk glasses of oxides and oxynitrides, this method's mean error, and its root-mean-square error in a change, were: density 1% low and 5% (45 cases); Young's modulus 18% low and 21% (29 cases); index 1% high and 3% (34 cases); dielectric constant κ 3% low and 37% (76 cases); Tauc gap 13% low and 23% (31 cases, and 1 with no value). Over amorphous materials of all sorts, they were 1% high and 2% for 50 bond lengths, and 1% high and 13% for 53 coordination numbers. No formation energy or thermal conductivity was compared.", "properties": {"density": {"bar": "met", "least_change_taken_as_resolved": "12%"}, "Young's modulus": {"bar": "missed, with an error in a change of 21% (23% among films), against a bar of 11% and 64% for predicting no change", "least_change_taken_as_resolved": "26%"}, "refractive index": {"bar": "missed, with an error in a change of 4.1% among films, against a bar of 3.5% and 19% for predicting no change", "least_change_taken_as_resolved": "7%"}, "dielectric constant κ": {"bar": "missed, with an error in a change of 37% (45% among films), against a bar of 15% and 90% for predicting no change", "least_change_taken_as_resolved": "57%"}, "Tauc gap": {"bar": "missed, with an error in a change of 23%, against a bar of 9% and 39% for predicting no change", "least_change_taken_as_resolved": "26%"}, "mean bond length": {"bar": "missed, with an error in a change of 2.7% among films, against a bar of 2% and 22% for predicting no change", "least_change_taken_as_resolved": "4%"}, "mean coordination number": {"bar": "missed, with an error in a change of 13% (15% among films), against a bar of 10% and 69% for predicting no change", "least_change_taken_as_resolved": "17%"}}}, "atoms_in_the_cell": {"Al": 23, "B": 19, "N": 12, "O": 45}, "density_g_per_cm3": 2.621, "youngs_modulus_gpa": 118.803, "mean_coordination": 3.786, "mean_bond_length_angstrom": 1.672, "formation_energy_ev_per_atom": -2.473, "static_dielectric_constant": 6.594, "refractive_index": 1.68, "tauc_gap_ev": 5.236, "bulk_modulus_gpa": 82.786, "shear_modulus_gpa": 47.113, "electronic_dielectric_constant": 2.773, "hse06_gap_between_levels_at_gamma_ev": 5.216, "failures": [], "structure_from_the_learned_potential": {"cubic_cell_side_angstrom": 10.271, "positions_angstrom": {"Al": [[1.422, 9.489, 4.552], [3.156, 1.138, 3.066], [5.75, 6.649, 5.641], [8.772, 6.096, 4.407], [6.572, 4.196, 6.128], [7.46, 1.268, 2.563], [4.091, 8.64, 7.874], [1.081, 6.415, 5.15], [2.428, 10.227, 0.721], [6.713, 3.681, 9.518], [9.018, 6.605, 1.736], [0.303, 1.945, 3.074], [3.584, 5.754, 7.082], [1.307, 4.495, 7.979], [1.676, 9.846, 7.829], [6.95, 4.504, 2.038], [10.02, 8.521, 9.827], [6.992, 9.956, 5.351], [8.636, 3.025, 7.444], [3.627, 7.943, 4.78], [9.854, 8.64, 6.366], [3.962, 5.215, 0.636], [1.987, 7.227, 2.259]], "B": [[2.057, 3.085, 1.481], [5.636, 8.16, 10.112], [0.207, 1.95, 8.133], [7.41, 8.375, 7.229], [5.458, 2.887, 3.704], [9.54, 0.359, 0.963], [4.608, 6.157, 2.84], [9.065, 10.181, 7.823], [0.652, 4.856, 2.668], [4.183, 0.11, 5.962], [4.095, 3.516, 8.743], [5.12, 9.779, 1.731], [7.624, 7.275, 9.588], [8.451, 2.161, 4.87], [2.424, 7.59, 9.875], [0.762, 5.878, 0.148], [3.791, 0.996, 8.472], [8.855, 8.727, 3.864], [8.147, 1.182, 9.51]], "N": [[9.006, 1.331, 8.264], [0.112, 3.245, 7.595], [10.096, 9.25, 8.174], [0.608, 5.971, 1.634], [8.143, 9.613, 6.851], [1.061, 3.536, 2.425], [3.569, 0.116, 7.295], [4.899, 6.868, 4.0], [3.974, 7.451, 6.517], [8.703, 7.453, 0.205], [1.921, 7.72, 4.031], [9.249, 1.177, 2.041]], "O": [[7.25, 3.993, 7.882], [2.418, 8.342, 0.909], [9.664, 2.454, 4.469], [6.138, 0.272, 2.104], [8.169, 5.464, 2.815], [6.352, 6.973, 10.052], [4.345, 2.259, 8.324], [2.927, 3.795, 0.77], [6.504, 8.156, 6.245], [6.587, 2.895, 2.737], [3.481, 9.799, 4.848], [5.357, 5.287, 1.99], [1.558, 0.793, 3.771], [7.588, 4.456, 0.47], [0.976, 7.146, 9.792], [5.618, 3.498, 4.849], [0.25, 5.304, 3.978], [5.204, 5.227, 6.673], [7.765, 7.523, 8.214], [0.454, 9.905, 0.641], [4.975, 4.179, 9.601], [2.541, 8.532, 8.786], [3.359, 6.139, 2.18], [2.151, 1.645, 1.534], [9.831, 9.405, 4.584], [5.27, 8.594, 1.074], [5.4, 8.841, 8.97], [7.653, 1.142, 4.379], [9.756, 6.966, 5.749], [3.346, 6.505, 9.785], [0.767, 4.843, 9.62], [1.296, 1.225, 8.338], [3.104, 4.279, 8.137], [1.313, 9.146, 6.249], [7.12, 1.967, 9.769], [1.809, 5.613, 6.583], [4.303, 2.323, 3.333], [3.782, 10.113, 2.061], [7.552, 8.925, 4.02], [7.342, 5.675, 5.38], [9.27, 7.592, 3.196], [5.465, 0.404, 5.748], [8.504, 0.084, 0.022], [7.899, 2.908, 5.882], [3.412, 0.557, 9.686]]}}, "structure_relaxed_by_dft": {"cubic_cell_side_angstrom": 10.279, "positions_angstrom": {"Al": [[1.169, 9.433, 4.451], [3.423, 0.778, 3.528], [5.732, 6.699, 5.64], [8.784, 6.064, 4.404], [6.62, 4.255, 6.097], [7.463, 1.277, 2.562], [4.085, 8.628, 7.889], [1.094, 6.396, 5.17], [2.384, 0.025, 0.806], [6.732, 3.703, 9.499], [8.97, 6.539, 1.724], [0.447, 1.883, 2.91], [3.603, 5.754, 7.101], [1.331, 4.499, 8.006], [1.674, 9.851, 7.812], [6.929, 4.478, 2.027], [10.013, 8.501, 9.834], [7.029, 10.09, 5.389], [8.672, 3.025, 7.384], [3.613, 7.99, 4.8], [9.841, 8.627, 6.391], [3.961, 5.203, 0.644], [1.99, 7.248, 2.241]], "B": [[2.026, 3.067, 1.432], [5.629, 8.162, 10.103], [0.227, 1.958, 8.14], [7.39, 8.396, 7.228], [5.461, 2.863, 3.728], [9.496, 0.317, 0.952], [4.59, 6.17, 2.854], [9.079, 10.177, 7.832], [0.662, 4.875, 2.674], [4.34, 0.193, 6.106], [4.095, 3.519, 8.799], [5.125, 9.807, 1.702], [7.626, 7.255, 9.582], [8.623, 2.209, 4.808], [2.434, 7.619, 9.884], [0.758, 5.897, 0.159], [3.788, 0.982, 8.559], [8.665, 8.719, 3.845], [8.148, 1.191, 9.49]], "N": [[9.006, 1.329, 8.23], [0.132, 3.255, 7.622], [10.11, 9.237, 8.177], [0.584, 6.008, 1.648], [8.166, 9.619, 6.846], [1.101, 3.588, 2.426], [3.599, 0.122, 7.345], [4.862, 6.899, 4.003], [3.934, 7.461, 6.518], [8.71, 7.401, 0.182], [1.9, 7.755, 4.029], [9.233, 1.163, 2.013]], "O": [[7.238, 3.924, 7.83], [2.421, 8.383, 0.919], [9.878, 2.274, 4.432], [6.149, 0.278, 2.087], [8.208, 5.339, 2.829], [6.346, 6.976, 10.05], [4.328, 2.25, 8.417], [2.987, 3.727, 0.757], [6.45, 8.214, 6.271], [6.53, 2.872, 2.691], [3.768, 9.868, 4.886], [5.354, 5.299, 2.01], [1.651, 0.636, 3.674], [7.578, 4.508, 0.452], [0.986, 7.16, 9.803], [5.683, 3.555, 4.82], [0.252, 5.324, 3.998], [5.227, 5.261, 6.666], [7.764, 7.534, 8.206], [0.386, 9.825, 0.684], [5.002, 4.206, 9.613], [2.529, 8.536, 8.766], [3.336, 6.133, 2.181], [1.82, 1.658, 1.394], [9.684, 9.359, 4.555], [5.258, 8.619, 1.047], [5.408, 8.844, 8.956], [7.703, 1.233, 4.388], [9.787, 6.967, 5.759], [3.367, 6.528, 9.808], [0.795, 4.852, 9.647], [1.298, 1.205, 8.343], [3.122, 4.287, 8.159], [1.253, 9.294, 6.176], [7.155, 2.004, 9.787], [1.827, 5.602, 6.594], [4.308, 2.206, 3.498], [3.79, 10.154, 2.077], [7.392, 9.033, 4.013], [7.339, 5.769, 5.381], [9.045, 7.555, 3.205], [5.596, 0.607, 5.969], [8.49, 0.06, 10.239], [8.117, 3.121, 5.733], [3.397, 0.521, 9.754]]}}, "run_times": ["melt and quench on the learned potential PET-MAD-S 1.6 (with VASP's single points, to correct its pressure), 6 runs (99 atoms): 3,147 to 8,030 s each on 4 vCPUs (AMD EPYC, Intel Xeon).", "r²SCAN+rVV10 relaxation in VASP, 6 runs (99 atoms): 246 to 1,163 s each on 16 vCPUs (AMD EPYC).", "r²SCAN response to a field in VASP, 4 runs (99 atoms): 696 to 926 s each on 16 vCPUs (AMD EPYC).", "r²SCAN+rVV10 force constants in VASP, 4 runs (99 atoms): 444 to 680 s each on 16 vCPUs (AMD EPYC).", "r²SCAN+rVV10 elastic constants in VASP, 5 runs (99 atoms): 551 to 882 s each on 16 vCPUs (AMD EPYC, Intel Xeon).", "HSE06 levels in VASP, 4 runs (99 atoms): 90 to 156 s each on 16 vCPUs (AMD EPYC).", "r²SCAN optical spectrum in VASP, 4 runs (99 atoms): 319 to 398 s each on 16 vCPUs (AMD EPYC).", "r²SCAN+rVV10 elastic constants in VASP, with no result: 574 s on 16 vCPUs (AMD EPYC).", "r²SCAN response to a field in VASP (again, by damped steps, as the Born charges had missed their sum rule) (99 atoms): 897 s on 16 vCPUs (AMD EPYC)."]}